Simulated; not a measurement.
{"property": "hyperfine couplings of a paramagnetic defect, as ESR and ENDOR would see them", "host": "wurtzite GaN", "formula": "GaN", "defect": "As on a site of Ga", "symbol": "As_Ga", "charge": 1, "spin_S": "1/2", "method": "Every coupling is calculated by DFT, and not measured, in the plane-wave PAW program VASP 6.6.1 (a patched build), with the tensors as in Szász, Hornos, Marsman and Gali (Phys. Rev. B 88, 075202). Each is under its method's name: the screened hybrid HSE06; DD-PBE0, an unscreened hybrid with a share of 1/ε∞ = 0.184 of exact exchange (with ε∞ from r²SCAN in our DFT code); the meta-GGA r²SCAN; or the GGA PBEsol. With less exact exchange a trapped carrier tends to spread further. The cell has 156 sites, on r²SCAN's lattice from our DFT code, with one mean-value k-point, a cutoff of 405 eV and the PAW files As_GW, Ga_d_GW and N. The starting structure and the spin came from an earlier search over sites, shapes and spins, in r²SCAN and HSE06 in our DFT code. HSE06 relaxed it at that spin, aiming at forces under 0.05 eV/Å. Each method was then made self-consistent at that one structure and spin, from HSE06's orbitals. To show the one k-point's error, which is probably smaller in the hybrids, PBEsol was also run on a 2×2×2 Monkhorst–Pack mesh. The contact term includes VASP's perturbative term for the core's polarisation at N, which VASP finds with a GGA's potential in every method. It leaves out the frozen core's polarisation at As and Ga. The calculation is scalar-relativistic, with no spin–orbit coupling, and so has no g shift and no orbital term. It has no vibrations either. Nuclear spins, moments and abundances are from EasySpin's table, after Stone (IAEA INDC(NDS)-0658 and 0650).", "lab_check": "For nuclei other than transition-metal guests' own, the method passed its check against 73 measured couplings of 45 centres: HSE06's median error in a coupling's size was 7%, with 65 within 30%. DD-PBE0's was 7%, r²SCAN's 10% and PBEsol's 19%. HSE06's median error in 16 measured quadrupole couplings' sizes was 8%, and 58 of 71 centres had the point group of their source's model. Signs weren't checked, and many of the measured values were read from abstracts or from others' tables. Another 8 measured centres have no finished calculation.", "known_error": "In tests in HSE06 on a few centres, the largest coupling of the atom with the most spin changed by up to 7% in a cell twice as large (5 centres, in SiC, AlN, Si₃N₄ and HfO₂), by up to 3% with a higher cutoff and finer grids (9 centres), and by under 1% when relaxed further (10). In the first two of those tests, weaker couplings changed by up to 11% and 6%. All of those were at the Γ point. For five more centres in smaller cells of InGaZnO₄, In₂O₃ and ZnO, three of them at a mean-value point, the higher cutoff and finer grids changed none by over 4%. In narrower gaps the spin reaches further, and the errors are larger: for Se⁺ in Si, in PBEsol, 512 sites on a mesh changed the nearest Si's coupling by about 20%, and a weaker one by over a factor of two. Each PAW file was tested on a few small radicals or free ions, against all-electron X2C in PySCF in the same functional, with the coupling's operator by our own code. Each isotope below has VASP's error in a for the worst test with s-like spin, and for the worst with pure p or d spin, whose a comes from polarisation alone, where there was such a test. Those errors are percentages of the all-electron HSE06 value, and a positive one lies on the side away from zero. With p or d spin, much of r²SCAN's and PBEsol's difference from HSE06 in a is this error in the core's treatment, so b and the atoms' spins compare the functionals more fairly. The field gradients weren't tested in that way. Quadrupole couplings of B, Zn, Ga, Ge and In may be somewhat off. Searching 47 defects again, with three times the random moves, found a state that was over 0.1 eV lower at 5 of their 154 stable charges (3%), all in oxides.", "definitions": "Couplings are for H = S·A·I, with the state's whole spin S, and include the sign of the isotope's magnetic moment. The isotropic part a is the contact term. The axial part b is half of the dipolar principal value of largest size, so an axial tensor has a + 2b along its axis and a − b across it. At g = 2, 28.0 MHz splits a line by 1 mT. Vzz is the electric field gradient's principal value of largest size, and η is |Vxx − Vyy|/|Vzz|. In the methods other than HSE06, b and Vzz are from the principal values whose axes lie nearest to HSE06's. An atom's spin is the net spin, in electrons, of all the space that is nearer to it than to any other atom, so a vacancy's is shared among its neighbours. The parts by angular momentum are those within its PAW sphere, which misses much of a diffuse orbital and can take in some of a neighbour's. Places are in Å from the defect's middle. They and the axes are in the Cartesian frame of the primitive cell below. A small v is a vacancy.", "notes": ["In the search this charge was never the lowest, at any Fermi level in the gap, so it would be seen only out of equilibrium, as after light or irradiation."], "structure_in_HSE06": {"in_words": "One As lies on a 4-fold site of Ga, with 4 N at 1.91 to 2.16 Å.", "atoms_as_element_x_y_z_spin": ["As 0.00 0.00 0.00 0.19", "N 1.55 0.89 -0.68 0.11", "N -1.54 0.89 -0.69 0.11", "N 0.00 -1.78 -0.68 0.11", "N 0.01 0.00 2.16 0.35"]}, "spin_on_all_atoms_by_element": {"HSE06": {"As": 0.19, "Ga": 0.05, "N": 0.76}, "DD-PBE0": {"As": 0.19, "Ga": 0.06, "N": 0.76}, "r²SCAN": {"As": 0.19, "Ga": 0.05, "N": 0.76}, "PBEsol": {"As": 0.19, "Ga": 0.08, "N": 0.73}, "PBEsol on the mesh": {"As": 0.19, "Ga": 0.08, "N": 0.73}}, "isotopes": {"⁷⁵As": {"I": "3/2", "γ/2π_MHz/T": 7.315, "Q_barn": 0.314, "natural_abundance_percent": 100.0, "tests_on_radicals": {"with s-like spin": {"all_electron_a_in_HSE06_MHz": 1127, "VASP's_error_percent": {"HSE06": 2, "r²SCAN": -3, "PBEsol": 3}}, "with pure p spin": {"all_electron_a_in_HSE06_MHz": -25.0, "VASP's_error_percent": {"HSE06": 43, "r²SCAN": 218, "PBEsol": -30}}, "VASP's_error_in_b_in_HSE06_percent": 1}}, "¹⁴N": {"I": "1", "γ/2π_MHz/T": 3.078, "Q_barn": 0.02044, "natural_abundance_percent": 99.632, "tests_on_radicals": {"with s-like spin": {"all_electron_a_in_HSE06_MHz": 127, "VASP's_error_percent": {"HSE06": 2, "r²SCAN": 13, "PBEsol": 5}}, "with pure p spin": {"all_electron_a_in_HSE06_MHz": 26.2, "VASP's_error_percent": {"HSE06": 6, "r²SCAN": 67, "PBEsol": 22}}, "VASP's_error_in_b_in_HSE06_percent": 3}}, "⁶⁹Ga": {"I": "3/2", "γ/2π_MHz/T": 10.248, "Q_barn": 0.171, "natural_abundance_percent": 60.108, "tests_on_radicals": {"with s-like spin": {"all_electron_a_in_HSE06_MHz": 1783, "VASP's_error_percent": {"HSE06": -1, "r²SCAN": -3, "PBEsol": 0}}, "with pure p spin": {"all_electron_a_in_HSE06_MHz": -310, "VASP's_error_percent": {"HSE06": 22, "r²SCAN": 31, "PBEsol": 5}}, "VASP's_error_in_b_in_HSE06_percent": -2}}}, "about_the_shells": "No symmetry was imposed on the runs. The approximate point group has those of the crystal's operations that keep the nearby atoms within 0.07 Å (0.2 Å in a flexible network, if its bonds match), and the main spins and their couplings within 15%, in HSE06 or on a mesh if one was run. Spins and tensors are averaged over it, since the supercell and its k-point often have less symmetry than the defect. Where they split like nuclei by more than that, the group found is too low. A shell is the nuclei of one element that lie about as far from the defect's middle and whose principal values match within about 5% of the largest, by symmetry or by chance. Its values are their mean, and its place, neighbours and axis are those of one of them. Only the defect's own atoms, those with the most spin and the most strongly coupled are given, and none that lies nearly as close to the defect's image in the next cell. The values are for one frozen structure, whose spin can be gathered on fewer atoms than ESR finds. A real centre that hops or tunnels between like distortions shows their average, and one on another of the host's sites may differ.", "approximate_point_group": "C3v", "shells": [{"nucleus": "⁷⁵As", "count": 1, "role": "the defect's own", "place_Å": "0.00 0.00 0.00", "from_the_nearest_atom_with_the_most_spin_Å": 2.16, "neighbours": "4 N at 1.91 to 2.16 Å", "spin_on_each_atom": {"HSE06": 0.188, "DD-PBE0": 0.187, "r²SCAN": 0.19, "PBEsol": 0.186, "PBEsol on the mesh": 0.186}, "spin_in_its_sphere_in_HSE06": {"s": 0.171, "p": 0.001, "d": -0.001}, "isotropic_a_MHz": {"HSE06": 4373, "DD-PBE0": 4287, "r²SCAN": 4157, "PBEsol": 3862, "PBEsol on the mesh": 3875}, "axial_b_MHz": {"HSE06": 18.0, "DD-PBE0": 16.8, "r²SCAN": 15.7, "PBEsol": 14.6, "PBEsol on the mesh": 14.3}, "principal_values_in_HSE06_MHz": [4409, 4355, 4355], "axis_of_b_in_HSE06": "0.00 0.00 1.00", "quadrupole_coupling_eQVzz/h_MHz": {"HSE06": -31.9, "DD-PBE0": -27.7, "r²SCAN": -28.1, "PBEsol": -15.7, "PBEsol on the mesh": -15.3}, "η_in_HSE06": 0.0}, {"nucleus": "¹⁴N", "count": 1, "role": "the one with the most spin in HSE06", "place_Å": "0.01 0.00 2.16", "neighbours": "3 Ga at 1.93 Å and 1 As at 2.16 Å", "spin_on_each_atom": {"HSE06": 0.351, "DD-PBE0": 0.338, "r²SCAN": 0.336, "PBEsol": 0.29, "PBEsol on the mesh": 0.291}, "spin_in_its_sphere_in_HSE06": {"s": 0.037, "p": 0.237}, "isotropic_a_MHz": {"HSE06": 103, "DD-PBE0": 98.2, "r²SCAN": 107, "PBEsol": 83.1, "PBEsol on the mesh": 82.4}, "core's_part_of_a_in_HSE06_MHz": -16.7, "axial_b_MHz": {"HSE06": 17.4, "DD-PBE0": 16.8, "r²SCAN": 16.8, "PBEsol": 13.9, "PBEsol on the mesh": 14.0}, "principal_values_in_HSE06_MHz": [138, 85.9, 85.9], "axis_of_b_in_HSE06": "0.00 0.00 1.00", "quadrupole_coupling_eQVzz/h_MHz": {"HSE06": 1.05, "DD-PBE0": 1.05, "r²SCAN": 1.07, "PBEsol": 1.09, "PBEsol on the mesh": 1.08}, "η_in_HSE06": 0.0}, {"nucleus": "¹⁴N", "count": 3, "place_Å": "0.00 -1.78 -0.68", "from_the_nearest_atom_with_the_most_spin_Å": 3.36, "neighbours": "1 As at 1.91 Å and 3 Ga at 1.99 to 2.01 Å", "spin_on_each_atom": {"HSE06": 0.109, "DD-PBE0": 0.109, "r²SCAN": 0.107, "PBEsol": 0.104, "PBEsol on the mesh": 0.105}, "spin_in_its_sphere_in_HSE06": {"s": 0.016, "p": 0.069}, "isotropic_a_MHz": {"HSE06": 47.9, "DD-PBE0": 48.2, "r²SCAN": 51.4, "PBEsol": 48.3, "PBEsol on the mesh": 48.6}, "core's_part_of_a_in_HSE06_MHz": -4.49, "axial_b_MHz": {"HSE06": 5.4, "DD-PBE0": 5.36, "r²SCAN": 5.25, "PBEsol": 4.83, "PBEsol on the mesh": 4.84}, "principal_values_in_HSE06_MHz": [58.7, 42.5, 42.5], "axis_of_b_in_HSE06": "0.00 0.86 0.52", "quadrupole_coupling_eQVzz/h_MHz": {"HSE06": 1.89, "DD-PBE0": 1.85, "r²SCAN": 1.88, "PBEsol": 1.72, "PBEsol on the mesh": 1.72}, "η_in_HSE06": 0.02}, {"nucleus": "⁶⁹Ga", "count": 3, "place_Å": "1.63 0.94 2.65", "from_the_nearest_atom_with_the_most_spin_Å": 1.93, "neighbours": "4 N at 1.93 to 1.94 Å", "spin_on_each_atom": {"HSE06": 0.001, "DD-PBE0": 0.002, "r²SCAN": 0.001, "PBEsol": 0.003, "PBEsol on the mesh": 0.003}, "spin_in_its_sphere_in_HSE06": {"s": -0.002, "p": -0.002, "d": 0.002}, "isotropic_a_MHz": {"HSE06": -35.4, "DD-PBE0": -31.9, "r²SCAN": -34.9, "PBEsol": -22.5, "PBEsol on the mesh": -23.7}, "axial_b_MHz": {"HSE06": 1.68, "DD-PBE0": 1.69, "r²SCAN": 1.76, "PBEsol": 1.69, "PBEsol on the mesh": 1.62}, "principal_values_in_HSE06_MHz": [-37.5, -36.7, -32.0], "axis_of_b_in_HSE06": "0.67 0.39 -0.63", "quadrupole_coupling_eQVzz/h_MHz": {"HSE06": -5.5, "DD-PBE0": -5.52, "r²SCAN": -5.38, "PBEsol": -5.58, "PBEsol on the mesh": -5.53}, "η_in_HSE06": 0.7}, {"nucleus": "⁶⁹Ga", "count": 3, "place_Å": "0.00 -1.84 -2.67", "from_the_nearest_atom_with_the_most_spin_Å": 5.17, "neighbours": "4 N at 1.93 to 1.99 Å", "spin_on_each_atom": {"HSE06": 0.009, "DD-PBE0": 0.009, "r²SCAN": 0.009, "PBEsol": 0.01, "PBEsol on the mesh": 0.01}, "spin_in_its_sphere_in_HSE06": {"s": 0.002, "p": 0.004, "d": 0.002}, "isotropic_a_MHz": {"HSE06": 29.8, "DD-PBE0": 31.4, "r²SCAN": 35.8, "PBEsol": 37.2, "PBEsol on the mesh": 36.1}, "axial_b_MHz": {"HSE06": 3.6, "DD-PBE0": 3.64, "r²SCAN": 3.67, "PBEsol": 3.67, "PBEsol on the mesh": 3.66}, "principal_values_in_HSE06_MHz": [37.0, 26.2, 26.2], "axis_of_b_in_HSE06": "0.00 -0.45 0.89", "quadrupole_coupling_eQVzz/h_MHz": {"HSE06": 19.1, "DD-PBE0": 19.1, "r²SCAN": 18.9, "PBEsol": 18.8, "PBEsol on the mesh": 18.9}, "η_in_HSE06": 0.14}, {"nucleus": "⁶⁹Ga", "count": 6, "place_Å": "-1.61 -2.76 0.00", "from_the_nearest_atom_with_the_most_spin_Å": 3.86, "neighbours": "4 N at 1.93 to 2.01 Å", "spin_on_each_atom": {"HSE06": 0.0, "DD-PBE0": 0.001, "r²SCAN": 0.0, "PBEsol": 0.002, "PBEsol on the mesh": 0.002}, "spin_in_its_sphere_in_HSE06": {"s": -0.001, "p": -0.001}, "isotropic_a_MHz": {"HSE06": -11.1, "DD-PBE0": -9.68, "r²SCAN": -9.51, "PBEsol": -4.13, "PBEsol on the mesh": -3.4}, "axial_b_MHz": {"HSE06": 0.39, "DD-PBE0": 0.38, "r²SCAN": 0.45, "PBEsol": 0.37, "PBEsol on the mesh": 0.41}, "principal_values_in_HSE06_MHz": [-11.7, -11.3, -10.3], "axis_of_b_in_HSE06": "-0.28 0.54 0.79", "quadrupole_coupling_eQVzz/h_MHz": {"HSE06": 18.4, "DD-PBE0": 18.2, "r²SCAN": 17.9, "PBEsol": 17.8, "PBEsol on the mesh": 17.8}, "η_in_HSE06": 0.2}, {"nucleus": "⁶⁹Ga", "count": 1, "place_Å": "0.01 0.00 5.19", "from_the_nearest_atom_with_the_most_spin_Å": 3.03, "neighbours": "4 N at 1.95 Å", "spin_on_each_atom": {"HSE06": 0.003, "DD-PBE0": 0.003, "r²SCAN": 0.002, "PBEsol": 0.004, "PBEsol on the mesh": 0.004}, "spin_in_its_sphere_in_HSE06": {"s": -0.001, "p": -0.001, "d": 0.001}, "isotropic_a_MHz": {"HSE06": -10.4, "DD-PBE0": -9.96, "r²SCAN": -9.67, "PBEsol": -7.61, "PBEsol on the mesh": -6.62}, "axial_b_MHz": {"HSE06": 0.56, "DD-PBE0": 0.57, "r²SCAN": 0.5, "PBEsol": 0.62, "PBEsol on the mesh": 0.66}, "principal_values_in_HSE06_MHz": [-11.0, -11.0, -9.29], "axis_of_b_in_HSE06": "0.00 0.00 1.00", "quadrupole_coupling_eQVzz/h_MHz": {"HSE06": 2.39, "DD-PBE0": 2.33, "r²SCAN": 2.38, "PBEsol": 2.04, "PBEsol on the mesh": 2.04}, "η_in_HSE06": 0.0}, {"nucleus": "¹⁴N", "count": 3, "place_Å": "1.61 0.93 4.58", "from_the_nearest_atom_with_the_most_spin_Å": 3.05, "neighbours": "4 Ga at 1.93 to 1.95 Å", "spin_on_each_atom": {"HSE06": 0.012, "DD-PBE0": 0.012, "r²SCAN": 0.013, "PBEsol": 0.013, "PBEsol on the mesh": 0.013}, "spin_in_its_sphere_in_HSE06": {"s": 0.002, "p": 0.007}, "isotropic_a_MHz": {"HSE06": 5.06, "DD-PBE0": 5.24, "r²SCAN": 5.91, "PBEsol": 6.22, "PBEsol on the mesh": 5.82}, "core's_part_of_a_in_HSE06_MHz": -0.47, "axial_b_MHz": {"HSE06": 0.62, "DD-PBE0": 0.61, "r²SCAN": 0.64, "PBEsol": 0.57, "PBEsol on the mesh": 0.6}, "principal_values_in_HSE06_MHz": [6.29, 4.45, 4.43], "axis_of_b_in_HSE06": "0.55 0.32 0.77", "quadrupole_coupling_eQVzz/h_MHz": {"HSE06": -0.16, "DD-PBE0": -0.16, "r²SCAN": -0.16, "PBEsol": -0.14, "PBEsol on the mesh": -0.14}, "η_in_HSE06": 0.7}], "agreement_between_methods": {"about": "Each is against HSE06. The overlap is 1 − Σ|s − s′|/Σ(|s| + |s′|) over all atoms, and is 1 where their spins are the same. The counts and the mean are over the shells above that have a principal value of 5 MHz or more in HSE06, and the mean is of the changes' sizes, in the principal value whose axis lies nearest to that of HSE06's largest.", "DD-PBE0": {"overlap_of_the_atoms'_spins": 0.99, "shells_with_the_same_sign_of_a": "8 of 8", "same_strongest_shell": true, "mean_change_in_the_largest_principal_value_percent": 5}, "r²SCAN": {"overlap_of_the_atoms'_spins": 0.98, "shells_with_the_same_sign_of_a": "8 of 8", "same_strongest_shell": true, "mean_change_in_the_largest_principal_value_percent": 8}, "PBEsol": {"overlap_of_the_atoms'_spins": 0.93, "shells_with_the_same_sign_of_a": "8 of 8", "same_strongest_shell": true, "mean_change_in_the_largest_principal_value_percent": 24}}, "host_crystal": {"space_group": "P6_3mc", "primitive_cell_Å": ["3.1839 0.0000 0.0000", "-1.5920 2.7574 0.0000", "0.0000 0.0000 5.1846"], "supercell_matrix": [[3, -1, 1], [-2, -3, 2], [1, -2, -2]], "nearest_image_Å": 12.6}, "run_times": ["a rough start in PBEsol or PBEsol+U, an HSE06 relaxation, and the couplings in HSE06 and then in the three other methods, and in PBEsol on a mesh, in VASP (156 atoms): 11,111 s on 32 vCPUs (AMD EPYC)."]}